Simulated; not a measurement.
{"reaction": "[Al(H₂O)₆]³⁺ + C₃H₆NO₃⁻ ⇌ [Al(C₃H₆NO₃)(H₂O)₄]²⁺ + 2 H₂O", "what": "Binding of C₃H₆NO₃⁻, to give Al(III) with 1 × L-serinate, at a net charge of +2", "ligand": {"name": "L-serinate", "as_a_neutral_molecule": "C₃H₇NO₃", "SMILES_without_its_movable_protons,_and_with_its_donors_numbered": "[NH2:1][C@@H](C[O-:4])C([O-:2])=[O:3]"}, "about": "An equilibrium in water at 25 °C and infinite dilution, of the sort that decides what wet etches, cleans and polishes dissolve and keep in solution. A complex here has one central atom, and is given in its lowest form found, with whatever number of bound waters that has. Ions and ligands are crossed to fill series, so many of these species would really precipitate, polymerise or react further, or form too slowly to be seen, and none of that is considered.", "series": ["Binding of C₃H₆NO₃⁻, to give M(III) with 1 × L-serinate, at a net charge of +2", "Binding of L, with a charge of −1, to give Al(III) with 1 × L, at a net charge of +2", "Binding of C₃H₆NO₃⁻, to give Al(III) with n × L-serinate, at a net charge of +3 − n"], "method": {"solvent": "There are two models of the water, both inside a continuum. The fuller one gives each solute 12 explicit outer waters, beyond any that are bound to its centre. The other has no outer waters. The continuum has no hydrogen bonds, and hydrates small or highly charged ions too weakly, so without outer waters a reaction that neutralises charge is often too favourable by many powers of ten.", "structures": "The learned potential OrbMol-v2, with a cheap continuum and corrections from DFT, searched the number of bound waters, the donors, the protons' places, the shape and the conformation. The lowest forms were then relaxed in B3LYP-D4 by PySCF, in C-PCM water with SMD's radii, with def2-SVP on H to F, def2-TZVP on heavier atoms (less the main groups' f functions), and diffuse functions on N, chalcogens and halogens. They were ranked by their free energy in ωB97M-V, the main method, less 8 kJ/mol for each bound water, which is our estimate of its gain from outer waters. The lowest was given outer waters, as were any close second and any likely form with one or two more bound waters, which may last only among outer ones. The lowest of those was then taken, by that method and the potential's vibrations, or by DFT's own where those were in doubt. It's used in every method. The model with no outer waters uses the form from which that cluster was begun, which needn't be its own lowest. Except under its clusters, a species is described below as it is with no outer waters.", "outer_waters": "The learned potential searched about 250 arrangements of the outer waters on that form, and B3LYP-D4 relaxed the whole of the likeliest cluster in which the solute keeps its protons and ligands. Its vibrations are from one-sided differences of DFT's forces, less the potential's estimate of their anharmonic error. A solute X has the chemical potential of X(H₂O)₁₂, less that of (H₂O)₁₂ at a twelfth of the liquid's concentration. One minimum so stands for the liquid's many arrangements. Bound waters may come off as it relaxes, which leaves more than 12 outer ones, and those further ones are subtracted at water's own chemical potential. The solute's conformation isn't searched again among the waters, so it may keep an inner hydrogen bond that they would really open. A free ligand, or an ion with only water's ligands, usually has the mean of two or three independent searches. Any CCSD(T) value with outer waters is ωB97M-V's, plus what CCSD(T) changes in the reaction without them, in which each proton is for this counted as H₃O⁺ less H₂O. There is none if a species has another form among the waters.", "free_energies": "All methods share the terms for nuclear motion: a rigid rotor with B3LYP-D4's unscaled harmonic vibrations, from differences of its forces, with Grimme's free-rotor entropy for modes under about 100 cm⁻¹. Small imaginary wavenumbers, which waters' nearly free turns often give, count as real. The terms include the spin's multiplicity and the symmetry number, which for a complex and its clusters is that of its donors on the nearest ideal polyhedron, halved if it's chiral and its ligand isn't. A linear complex has the whole molecule's, if that is larger. Other forms, conformers and orbital degeneracy aren't counted. Solutes are at 1 mol/L, and water is the pure liquid.", "energies": "Final energies are single points by PySCF, in the def2-TZVPD basis with density fitting, in SMD's continuum of water at 25 °C, with SMD18's radii for Br and I and at least 2 Å for each metal. Elements past Kr have def2's scalar-relativistic core potentials, and there is no other relativity, no spin–orbit coupling and no counterpoise correction. The second continuum is C-PCM, with 1.2 times the van der Waals radii (1.32 Å for H, and at least 2.4 Å for metals) and no surface tensions. The values in a vacuum are on the same structures. There most ions with two or more negative charges don't bind their last electrons, which only the basis holds in. CCSD(T) is a composite estimate of its basis limit in a vacuum, with ωB97M-V's solvation energy added: Hartree–Fock in quadruple zeta, MP2's correlation extrapolated from triple and quadruple zeta (both by PySCF), and Psi4's DLPNO-CCSD(T) less its local MP2 in triple zeta, with its normal cut-offs, but for a tight one on pairs and looser ones on triples. The bases are jun-cc-pV(n+d)Z for H, B to F and Al to Cl, cc-pwCVnZ for the d block, and aug-cc-pwCVnZ less its highest diffuse shell for the heavier p block, with core potentials from Cu on. The d block's outer cores and the heavier p block's d shells are correlated, and other cores are frozen. On 14 small reactions of ours, the local approximation was 0.014 eV (0.6% of their mean size) from canonical CCSD(T) on average, and at most 0.04 eV (3%), and bound every complex a little too weakly.", "water": "With outer waters, a water molecule's chemical potential is the step from (H₂O)₁₂ to (H₂O)₁₃, by the means of about 16 searches of each. Without them, it's that of one molecule in the continuum, at 55.34 mol/L.", "properties": "Charges, spins and Wiberg's bond orders are of ωB97M-V's orbitals in SMD, in intrinsic atomic orbitals that are built on the free atoms' Hartree–Fock orbitals. The frontier levels are that calculation's too, where the lowest empty one is often a diffuse state, and the dipole is about the centre of mass.", "tests": "Of 464 species that were searched again with twice the starts, 13 came out over 14 kJ/mol lower with outer waters, which is 2.5 powers of ten in a constant, and 13 as much higher. The largest fall was 25 kJ/mol. Of 925 searches of outer waters on ions that had several, 1 ended over 25 kJ/mol above their middle one, or the lower of two. Such a stray is left out, but wouldn't be noticed in a complex with a ligand, which nearly always has only one. In 189 reactions with no outer waters, ωB97M-V/def2-QZVPPD was 2.9 kJ/mol from the main method on average (4.2% of their free energies' mean size). In 189 reactions with no outer waters, ωB97M-V by Psi4 was 0.9 kJ/mol from the main method on average (1.3% of their free energies' mean size).", "runs": "The runs below include those on rival forms, whose warnings needn't apply to the forms that are used."}, "results": [{"model": "with 12 outer waters", "equation": "[Al(H₂O)₆]³⁺ + C₃H₆NO₃⁻ ⇌ [Al(C₃H₆NO₃)(H₂O)₄]²⁺ + 2 H₂O", "known_error": "Against 553 binding constants that were measured, or follow from measured constants, ωB97M-V's values with 12 outer waters were 2.5 powers of ten off on average (50% of their mean size), with a mean error of +1.8. The other methods' average misses were: PBE0-D3(BJ) 3.3, r²SCAN-D4 2.9, CCSD(T) 2.5 (on 131). Between like-charged cases that differ only in the ion or the ligand, the 2741 changes were off by 67% of their measured mean size, and 92% of the 1754 of a power of ten or more had the right sign. Within one oxidation state, the 2708 changes were off by 67% of their measured mean size, and 92% of the 1736 of a power of ten or more had the right sign. The check of ωB97M-V, whose marks were 2 powers of ten, 50% and 85%, was missed. For the 172 with a ligand that we class, like this one, as binding by two donors, the mean error was +2.3, with a standard deviation of 1.8. For the 51 with this case's charges, the mean error was +0.3, with a standard deviation of 2.1. For the 10 with this ion, the mean error was +3.8, with a standard deviation of 4.7. For the 3 with this ligand, the mean error was +3.3.", "scatter": "Independent searches of one solute's outer waters scatter by about 6 kJ/mol, which here is a standard deviation of about 1.3 in the value.", "log₁₀ K of binding": {"ωB97M-V": 6.8, "PBE0-D3(BJ)": 8.5, "r²SCAN-D4": 6.5, "CCSD(T)": 7.4}, "agreement": "The 4 methods agree in sign, and span 2.0, or 29% of ωB97M-V's value. They share the structures and the model of the water, whose errors aren't in that spread."}, {"model": "with no outer waters", "equation": "[Al(H₂O)₆]³⁺ + C₃H₆NO₃⁻ ⇌ [Al(C₃H₆NO₃)(H₂O)₄]²⁺ + 2 H₂O", "known_error": "Against 553 binding constants that were measured, or follow from measured constants, ωB97M-V's values with no outer waters were 9.3 powers of ten off on average (185% of their mean size), with a mean error of +9.3. The other methods' average misses were: PBE0-D3(BJ) 10.0, r²SCAN-D4 10.1, LC-ωPBE-D3(BJ) 10.4, CCSD(T) 9.1 (on 188). Between like-charged cases that differ only in the ion or the ligand, the 2741 changes were off by 121% of their measured mean size, and 93% of the 1754 of a power of ten or more had the right sign. Within one oxidation state, the 2708 changes were off by 120% of their measured mean size, and 93% of the 1736 of a power of ten or more had the right sign. The check of ωB97M-V, whose marks were 2 powers of ten, 50% and 85%, was missed. For the 172 with a ligand that we class, like this one, as binding by two donors, the mean error was +9.8, with a standard deviation of 4.6. For the 51 with this case's charges, the mean error was +10.5, with a standard deviation of 5.4. For the 10 with this ion, the mean error was +20.4, with a standard deviation of 11.9. For the 3 with this ligand, the mean error was +8.5.", "log₁₀ K of binding": {"ωB97M-V": 19.5, "PBE0-D3(BJ)": 20.6, "r²SCAN-D4": 19.2, "LC-ωPBE-D3(BJ)": 21.1, "CCSD(T)": 20.2}, "agreement": "The 5 methods agree in sign, and span 1.9, or 10% of ωB97M-V's value. They share the structures and the model of the water, whose errors aren't in that spread.", "in_another_continuum": {"ωB97M-V in C-PCM": 27.3}}], "free_energy's_parts_kJ_per_mol": {"ωB97M-V energy in a vacuum": -1321.1, "ωB97M-V SMD solvation": 1214.6, "B3LYP-D4 nuclear motion, with spin and symmetry": -4.8, "total with no outer waters": -111.3, "ωB97M-V change to the model with outer waters": 72.7, "total with 12 outer waters": -38.6}, "species": [{"species": "[Al(H₂O)₆]³⁺", "spin": "singlet", "coordination_number": 6, "shape": "octahedral", "bonds_to_the_centre": [{"donor": "H₂O", "B3LYP-D4_lengths_Å": [1.901, 1.901, 1.902, 1.902, 1.902, 1.903], "ωB97M-V_bond_orders": [0.38, 0.38, 0.38, 0.38, 0.37, 0.38]}], "ωB97M-V_charges_e": {"Al": 1.6, "H₂O, on average": 0.23}, "most_positive_proton": {"on": "O", "ωB97M-V_charge_e": 0.462, "B3LYP-D4_bond_length_Å": 0.973}, "ωB97M-V_levels_eV": {"highest filled": -13.354, "lowest empty": 0.156}, "ωB97M-V_dipole_D": 2.11, "ωB97M-V_SMD_solvation_energy_kJ_per_mol": -1971.8, "CCSD_T1_diagnostic": 0.008, "B3LYP-D4_zero_point_energy_kJ_per_mol": 400.5, "B3LYP-D4_symmetric_stretch_of_the_bonds_to_the_centre_cm⁻¹": 475, "symmetry_number": 24, "searched": {"relaxations by the learned potential": 264, "constitutions ranked by DFT": 7, "forms that DFT began to relax": 2}, "its_clusters_with_outer_waters": [{"hydrogen_bonds_given_to_the_outer_waters": 12, "hydrogen_bonds_taken_from_them": 1, "ωB97M-V_charge_on_them_e": 1.05, "B3LYP-D4_bonds_to_the_centre_Å": {"H₂O": [1.897, 1.899, 1.904, 1.906, 1.91, 1.936]}, "ωB97M-V_chemical_potential_less_that_with_no_outer_waters_kJ_per_mol": -100.9}, {"hydrogen_bonds_given_to_the_outer_waters": 12, "hydrogen_bonds_taken_from_them": 1, "ωB97M-V_charge_on_them_e": 1.06, "B3LYP-D4_bonds_to_the_centre_Å": {"H₂O": [1.897, 1.903, 1.908, 1.912, 1.913, 1.917]}, "ωB97M-V_chemical_potential_less_that_with_no_outer_waters_kJ_per_mol": -102.1}, {"hydrogen_bonds_given_to_the_outer_waters": 12, "hydrogen_bonds_taken_from_them": 1, "ωB97M-V_charge_on_them_e": 1.04, "B3LYP-D4_bonds_to_the_centre_Å": {"H₂O": [1.903, 1.906, 1.907, 1.907, 1.916, 1.925]}, "ωB97M-V_chemical_potential_less_that_with_no_outer_waters_kJ_per_mol": -100.4}]}, {"species": "C₃H₆NO₃⁻", "spin": "singlet", "the_ligands'_movable_protons_are_on": {"alcohol O": 1}, "most_positive_proton": {"on": "O", "ωB97M-V_charge_e": 0.382, "B3LYP-D4_bond_length_Å": 0.977}, "ωB97M-V_most_negative_donor's_charge_e": -0.78, "ωB97M-V_levels_eV": {"highest filled": -9.376, "lowest empty": 1.134}, "ωB97M-V_dipole_D": 9.94, "ωB97M-V_SMD_solvation_energy_kJ_per_mol": -302.2, "CCSD_T1_diagnostic": 0.0147, "B3LYP-D4_zero_point_energy_kJ_per_mol": 261.7, "symmetry_number": 1, "searched": {"relaxations by the learned potential": 352, "constitutions ranked by DFT": 6, "forms that DFT began to relax": 11}, "its_clusters_with_outer_waters": [{"hydrogen_bonds_given_to_the_outer_waters": 1, "hydrogen_bonds_taken_from_them": 7, "ωB97M-V_charge_on_them_e": -0.46, "ωB97M-V_chemical_potential_less_that_with_no_outer_waters_kJ_per_mol": -17.2}, {"hydrogen_bonds_given_to_the_outer_waters": 2, "hydrogen_bonds_taken_from_them": 6, "ωB97M-V_charge_on_them_e": -0.38, "ωB97M-V_chemical_potential_less_that_with_no_outer_waters_kJ_per_mol": -5.8}, {"hydrogen_bonds_given_to_the_outer_waters": 2, "hydrogen_bonds_taken_from_them": 7, "ωB97M-V_charge_on_them_e": -0.45, "ωB97M-V_chemical_potential_less_that_with_no_outer_waters_kJ_per_mol": -11.1}]}, {"species": "[Al(C₃H₆NO₃)(H₂O)₄]²⁺", "spin": "singlet", "coordination_number": 6, "shape": "octahedral", "opposite_each_other": ["H₂O and H₂O", "H₂O and amine N of C₃H₆NO₃", "H₂O and carboxyl O of C₃H₆NO₃"], "bonds_to_the_centre": [{"donor": "carboxyl O of C₃H₆NO₃", "B3LYP-D4_lengths_Å": [1.847], "ωB97M-V_bond_orders": [0.45]}, {"donor": "amine N of C₃H₆NO₃", "B3LYP-D4_lengths_Å": [2.012], "ωB97M-V_bond_orders": [0.37]}, {"donor": "H₂O", "B3LYP-D4_lengths_Å": [1.915, 1.918, 1.927, 1.939], "ωB97M-V_bond_orders": [0.38, 0.37, 0.36, 0.36]}], "ωB97M-V_charges_e": {"Al": 1.51, "C₃H₆NO₃": -0.34, "H₂O, on average": 0.21}, "the_ligands'_movable_protons_are_on": {"alcohol O": 1}, "most_positive_proton": {"on": "O", "ωB97M-V_charge_e": 0.458, "B3LYP-D4_bond_length_Å": 0.973}, "ωB97M-V_levels_eV": {"highest filled": -10.559, "lowest empty": 0.351}, "ωB97M-V_dipole_D": 20.91, "ωB97M-V_SMD_solvation_energy_kJ_per_mol": -997.8, "CCSD_T1_diagnostic": 0.0116, "B3LYP-D4_zero_point_energy_kJ_per_mol": 545.9, "symmetry_number": 1, "searched": {"relaxations by the learned potential": 220, "constitutions ranked by DFT": 32, "forms that DFT began to relax": 9}, "other_forms": [{"form": "[Al(C₃H₇NO₃)(OH)(H₂O)₄]²⁺", "spin": "singlet", "shape": "octahedral", "donors": {"carboxyl O of C₃H₇NO₃": 1, "H₂O": 4, "OH": 1}, "the_ligands'_movable_protons_are_on": {"amine N": 1, "alcohol O": 1}, "free_energy_above_it_with_no_outer_waters_kJ_per_mol": {"ωB97M-V": 7.5, "PBE0-D3(BJ)": 9.4, "r²SCAN-D4": 0.2, "LC-ωPBE-D3(BJ)": 13.8}}], "B3LYP-D4_harmonic_wavenumbers_cm⁻¹": "71 85 99 124 132 160 169 198 205 223 232 233 257 270 281 304 316 326 333 354 360 372 394 405 480 495 512 525 552 608 659 694 709 729 744 758 835 867 931 998 1014 1062 1121 1150 1168 1234 1265 1316 1364 1373 1430 1465 1587 1588 1605 1616 1666 1710 3054 3109 3118 3121 3464 3523 3725 3729 3734 3778 3790 3790 3799 3805", "B3LYP-D4_atoms_Å": "Al 0.000 0.000 0.000; N 1.213 -1.559 -0.382; C 2.618 -1.194 -0.038; C 3.477 -0.938 -1.271; O 3.008 0.231 -1.951; C 2.592 0.047 0.874; O 1.456 0.673 0.915; O 3.600 0.400 1.479; H 1.157 -1.899 -1.348; H 0.921 -2.351 0.198; H 3.092 -2.014 0.519; H 3.428 -1.816 -1.935; H 4.520 -0.793 -0.949; O -1.474 -0.886 -0.869; O -1.138 1.497 0.377; O 0.494 0.882 -1.627; O -0.632 -0.828 1.635; H -0.324 -0.495 2.495; H -0.083 0.799 -2.403; H -1.431 1.678 1.287; H -1.355 -1.409 -1.681; H 3.488 0.341 -2.787; H -0.974 2.353 -0.054; H -1.555 -1.115 1.745; H 1.438 0.710 -1.922; H -2.324 -0.420 -0.953", "forms_compared_with_outer_waters": {"about": "Each is from its own search, and as DFT left it. Their free energies are by ωB97M-V and the learned potential's vibrations, and are unsure by about 10 kJ/mol. ", "forms": [{"form": "[Al(C₃H₆NO₃)(H₂O)₄]²⁺", "spin": "singlet", "shape": "octahedral", "donors": {"amine N of C₃H₆NO₃": 1, "carboxyl O of C₃H₆NO₃": 1, "H₂O": 4}, "the_ligands'_movable_protons_are_on": {"alcohol O": 1}, "free_energy_kJ_per_mol": 0}, {"form": "[Al(C₃H₇NO₃)(OH)(H₂O)₄]²⁺", "spin": "singlet", "shape": "octahedral", "donors": {"carboxyl O of C₃H₇NO₃": 1, "H₂O": 4, "OH": 1}, "the_ligands'_movable_protons_are_on": {"amine N": 1, "alcohol O": 1}, "free_energy_kJ_per_mol": 5}]}, "its_clusters_with_outer_waters": [{"hydrogen_bonds_given_to_the_outer_waters": 8, "hydrogen_bonds_taken_from_them": 2, "ωB97M-V_charge_on_them_e": 0.67, "B3LYP-D4_bonds_to_the_centre_Å": {"carboxyl O of C₃H₆NO₃": [1.896], "amine N of C₃H₆NO₃": [2.034], "H₂O": [1.891, 1.904, 1.907, 1.914]}, "ωB97M-V_chemical_potential_less_that_with_no_outer_waters_kJ_per_mol": -57.9}], "the_first_cluster's_B3LYP-D4_atoms_Å": "Al 0.000 0.000 0.000; N 1.301 -1.549 -0.207; C 2.685 -1.129 0.135; C 3.582 -1.037 -1.097; O 3.093 -0.038 -1.986; C 2.630 0.218 0.876; O 1.486 0.824 0.840; O 3.631 0.663 1.437; H 1.269 -1.957 -1.145; H 1.007 -2.298 0.425; H 3.146 -1.859 0.815; H 3.601 -2.021 -1.594; H 4.606 -0.795 -0.767; O -1.399 -1.022 -0.757; O -1.121 1.532 0.176; O 0.573 0.697 -1.677; O -0.523 -0.673 1.714; H -0.648 -0.053 2.484; H -0.007 0.800 -2.493; H -1.856 1.522 0.869; H -1.522 -1.223 -1.726; H 3.512 -0.148 -2.876; H -0.717 2.444 0.195; H -1.169 -1.428 1.831; H 1.498 0.458 -1.957; H -2.306 -0.948 -0.347; O -4.539 3.703 2.178; H -4.102 4.488 1.812; H -5.380 3.647 1.697; O -4.403 -0.267 -2.929; H -3.971 0.521 -2.522; H -4.971 -0.633 -2.235; O -2.332 -2.579 2.101; H -2.135 -3.416 1.652; H -3.015 -2.139 1.545; O 0.895 2.799 2.688; H 1.234 2.110 2.072; H 0.465 3.430 2.078; O -3.715 -0.799 0.544; H -4.570 -0.739 0.093; H -3.611 0.031 1.073; O -0.946 1.099 3.672; H -0.792 0.872 4.601; H -0.280 1.799 3.430; O -2.034 -1.516 -3.286; H -2.045 -2.417 -3.642; H -2.980 -1.217 -3.223; O -3.037 1.435 1.946; H -3.575 2.260 2.036; H -2.482 1.354 2.753; O -2.924 1.884 -2.017; H -2.338 1.765 -1.239; H -3.299 2.773 -1.934; O -0.970 0.992 -3.775; H -1.710 1.446 -3.310; H -1.286 0.066 -3.850; O -0.155 4.014 0.328; H 0.592 4.230 -0.252; H -0.816 4.704 0.160; O 4.268 -0.378 -4.400; H 3.687 -0.813 -5.045; H 4.517 0.460 -4.822"}], "run_times": ["a search by a learned potential (OrbMol-v2, with a cheap continuum), with single points by B3LYP-D4 in C-PCM water in PySCF, 3 runs (3 to 22 atoms): 18 to 171 s each on 8 vCPUs (AMD EPYC).", "relaxation of the likeliest forms by B3LYP-D4 in C-PCM water, in PySCF, 2 runs (19 to 29 atoms): 181 to 708 s each on 8 vCPUs (AMD EPYC).", "a search by a learned potential (OrbMol-v2, with a cheap continuum), with single points and forces by B3LYP-D4 in C-PCM water in PySCF, 2 runs (13 to 22 atoms): 180 to 209 s each on 8 vCPUs (AMD EPYC).", "relaxation of the likeliest forms by B3LYP-D4 in C-PCM water, in PySCF, 3 runs (3 to 13 atoms): 17 to 262 s each on 4 vCPUs (AMD EPYC).", "vibrations by B3LYP-D4 in C-PCM water, in PySCF, 2 runs (3 to 13 atoms): 5 to 291 s each on 4 vCPUs (AMD EPYC).", "def2-TZVPD single points in PySCF, in four functionals in SMD water, and in ωB97M-V also in C-PCM and a vacuum, 10 runs (3 to 26 atoms): 11 to 1,074 s each on 4 vCPUs (AMD EPYC, Intel Xeon).", "vibrations by B3LYP-D4 in C-PCM water, in PySCF, 3 runs (19 to 29 atoms): 289 to 1,518 s each on 16 vCPUs (AMD EPYC).", "a search of outer waters by a learned potential (OrbMol-v2, with a cheap continuum), 8 runs (49 to 65 atoms): 512 to 2,272 s each on 32 vCPUs (AMD EPYC, Intel Xeon).", "relaxation with outer waters by B3LYP-D4 in C-PCM water, in PySCF, 7 runs (49 to 62 atoms): 456 to 2,072 s each on 16 vCPUs (AMD EPYC).", "vibrations with outer waters by B3LYP-D4 in C-PCM water, in PySCF, 15 runs (49 to 62 atoms): 897 to 2,565 s each on 32 vCPUs (AMD EPYC, Intel Xeon).", "def2-TZVPD single points in PySCF, in three functionals in SMD water, 6 runs (49 to 55 atoms): 690 to 2,255 s each on 16 vCPUs (AMD EPYC).", "a search by a learned potential (OrbMol-v2, with a cheap continuum), with single points and forces by B3LYP-D4 in C-PCM water in PySCF (29 atoms): 549 s on 16 vCPUs (AMD EPYC).", "def2-TZVPD single points in PySCF, in four functionals in SMD water, and in ωB97M-V also in C-PCM and a vacuum (29 atoms): 531 s on 8 vCPUs (Intel Xeon).", "relaxation with outer waters by B3LYP-D4 in C-PCM water, in PySCF (65 atoms): 1,399 s on 32 vCPUs (AMD EPYC).", "def2-TZVPD single points in PySCF, in three functionals in SMD water, 2 runs (62 to 65 atoms): 912 to 1,204 s each on 32 vCPUs (AMD EPYC, Intel Xeon)."]}